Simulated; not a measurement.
{"formula": "CoNiSn6", "space_group": "C2/m", "property": "optical response and colour of a metal", "method": {"name": "r²SCAN", "program": "dft", "known_error": "In our tests on 21 metals, its reflectance near 633 nm missed the measured one by 4 percentage points in the median, but by 19 to 28 in copper, TiN and AuAl₂, and in an earlier test by 38 in VN."}, "notes": ["The spectrum is that of independent particles, without local fields or spin–orbit coupling. The free electrons' damping isn't calculated, but taken as 0.1 eV. The transitions between bands are smeared by 0.1 eV, and their lifetimes, which would smooth peaks and dips, are left out.", "A reflectance is a flat surface's at normal incidence, and the colour is that of its mirror reflection in daylight. They and ε are means over polarisations. The film is free-standing and has that mean ε, and the sunlight is AM1.5G. The sphere is far smaller than the wavelength, and a value for a range is a mean over photon energy. The dip is the lowest clear local minimum from 390 to 750 nm, and its place is only rough.", "The lowest plasmon is taken as the first energy at which ε₁ rises through zero with an ε₂ under 2, or under 5 if that zero is sharp. The strongest peak of energy loss can lie far higher. Over 8 eV ε₁ often grazes zero, so the plasmon can be many eV wide, and another zero could have counted. Its energy hasn't been tested against measurement.", "The remaining notes are on the crystal's structure and ground state.", "r²SCAN puts the magnetic metals Cr, Fe and Co too low in energy beside many of their compounds, so one that has been made can seem unstable, most of all where that element is among its competing phases. r²SCAN puts grey tin, the reference for Sn, about 0.1 eV per atom too far below white tin, the metal (against the real difference in Mehl et al., arXiv:2010.07168). So a metal's formation energy can be about 0.1 eV too high for each Sn atom, as our fit to measured intermetallics also finds, with a wide scatter. That changes its energy above the hull only where elemental Sn is a competing phase."], "structure": {"cell": {"a": 12.929, "b": 4.422, "c": 7.658, "beta": 126.28}, "sites": [["Co", "2a", 0, 0, 0], ["Ni", "2d", 0, 0.5, 0.5], ["Sn", "4i", 0.0879, 0, 0.4201], ["Sn", "4i", 0.2494, 0, 0.2441], ["Sn", "4i", 0.4165, 0, 0.0823]], "relaxed_in": "r²SCAN", "starting_structure": "a calculated one from the Alexandria database"}, "values": {"unscreened_plasma_energy_of_free_electrons_eV": 3.77, "least_unscreened_plasma_energy_over_polarisations_eV": 3.66, "polarisation_of_plasmon_and_onset": "none, as they are those of the mean ε", "lowest_plasmon_eV": 14.22, "interband_onset_eV": null, "reflectance_percent": {"450 nm": 60, "550 nm": 62, "633 nm": 65, "650 nm": 65}, "permittivity_at_633_nm": {"ε1": -8.5, "ε2": 26}, "dip_in_reflectance": {"wavelength_nm": 450, "reflectance_percent": 60}, "interband_ε2": {"0.5 eV": 84, "0.75 eV": 91, "1 eV": 80, "1.25 eV": 47, "1.5 eV": 38, "2 eV": 26, "3 eV": 20, "5 eV": 5.9}, "plasmonic_quality_−ε1/ε2_at_633_nm": 0.32, "colour_CIELAB": {"L*": 83, "a*": 1, "b*": 2, "C*": 2}, "sunlight_absorbed_by_an_opaque_piece_percent": 33, "daylight_through_a_10_nm_film_percent": 17, "width_of_hyperbolic_range_eV": 0.0, "absorption_of_a_small_sphere_in_water_um2_per_um3": {"400 to 700 nm": 12, "700 to 1350 nm": 3.2}, "mean_interband_ε2_from_800_to_2500_nm": 69}, "ground_state": {"method": "r²SCAN", "program": "dft", "energy_above_hull_meV_per_atom": 93, "magnetic_order": "none"}, "notes_on_the_results": {"notes": ["The free electrons' plasma energy is 3.77 eV (3.9 at 48° from a, 3.8 along b and 3.7 at 12° from c). The mean ε₁ first rises through zero at 0.41 eV, but with an ε₂ of 97 that is too damped to count as a plasmon. The lowest zero that is sharp, or has little loss, is the plasmon at 14.22 eV.", "Up to 8 eV, the mean ε₂ of the transitions between bands has a local peak of 92 at 0.7 eV. It is already over 1 at 0.3 eV, the lowest energy that is looked at, so no onset is given. A clear window, in which it stays under 1 just above the plasmon, is looked for only where the plasmon lies under 5 eV.", "The absorption of a small sphere of it in water has no strong, clear peak between 0.5 and 5 eV, but rises to 72 μm² per μm³ by 5 eV. The sphere's plasmon needs ε₁ near −3.5 and a small ε₂.", "From 0.72 eV to 0.90 eV, ε₁ is negative for one polarisation and positive for another, and that is the widest of several such stretches. But to count as hyperbolic it has to be larger in size than ε₂ in both, and no such range is 0.05 eV wide. Within that stretch it comes nearest at 0.85 eV, where ε is −4.2 + 78i at 52° from a and 5.4 + 92i at 17° from c.", "The remaining notes are on the crystal's structure and ground state.", "The crystal's relaxation began in space group P-1 with 8 atoms in the primitive cell, and ended within 0.03 Å of the higher symmetry of space group C2/m."]}, "run_times": {"this_property": ["r²SCAN single point with independent-particle optics (8 atoms, 378 k-points, 122 bands, k·p interpolation between the k-points): 52 s on 16 vCPUs (AMD EPYC)."]}}